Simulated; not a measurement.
{"property": "adsorption energy", "adsorbate": "SiF2", "adsorbate_name": "silicon difluoride", "adsorbate_formula": "F2Si", "surface": "bare CoSi₂(111), ending in a Si–Co–Si trilayer", "series": ["Adsorption of SiF2 on bare silicides and aluminides, changing the compound"], "definition": "The energy of the slab with one adsorbate, less those of the relaxed clean slab and the free adsorbate, so that a negative one means binding. It has no zero-point, thermal or spin–orbit term.", "method": "Plane-wave PAW DFT, with a dipole correction and Gaussian smearing of 0.2 eV, extrapolated to none. r²SCAN+rVV10 relaxed the slabs at a cutoff of 570 eV with a shifted 3×3 mesh. rev-vdW-DF2 and vdW-DF2 each relaxed the lowest structure and its references again, with no search of its own (so a looser form may be lower in it) and with the slab scaled to its own lattice, at 510 eV (570 for vdW-DF2). The free adsorbate is in a box, at Γ with 0.01 eV of smearing. The DFT code's cutoffs are the middle of a smooth edge, and its single points have its search for lower electronic states. The slab's runs have no spin.", "slab": "The slab was cut from the bulk crystal, with 3 Si–Co–Si trilayers. The lowest is held at the bulk's places. Its cell has 54 Si and 27 Co, and one adsorbate on one side, which is 0.91 per nm².", "search": "The learned potential PET-MAD with D3 and another learned potential proposed poses from 208 starts and 24 further moves. DFT took a few steps in 7 trials, and went on to relax 4. The search was for the whole molecule, and didn't look for its reactions, whose products may lie much lower. Starts were put in contact, so a barrier may lie between the gas and a structure here.", "known_errors": "This sort of face wasn't checked against measurements. On others r²SCAN+rVV10 mostly bound small adsorbates too strongly, with mean errors of 23% for atoms, radicals and CO on bare metals, 31% for other molecules there and 41% on bare conducting compounds. Against the RPA on its own structures, on Cu, Ru, Mo and TiN, r²SCAN+rVV10 bound molecules more strongly by 0.42 eV on average (44%, in 38 cases), and atoms and radicals by 0.45 eV (12%, in 17). rev-vdW-DF2 did so by 21% and 13%. In 70 random cases, two searches that were at least as thorough as this one differed by over 0.05 eV in five (by up to 1.2 eV, or about 50%), and in a sixth only one of them found a minimum with the molecule whole. So a lower structure is missed in a few per cent or more. In 25 cases, 1.3 to 2 times the area moved the energy by 0.02 eV on average (1%), and 0.19 at most. On ten metallic faces two more held layers moved CO's and O's energies by 0.06 eV on average (2%), and by 0.13 at most.", "adsorption_energy_eV": {"r²SCAN+rVV10": -2.76, "rev-vdW-DF2": -2.21, "vdW-DF2": -1.36}, "agreement": "The 3 functionals agree on the sign. They span 1.40 eV, or 51% of r²SCAN+rVV10's value.", "in_r²SCAN+rVV10": {"geometry": {"about": "A bond here is a distance within 0.4 Å of the sum of two covalent radii, or 0.3 Å with H.", "binding": "Its Si is bonded to 1 Co and 1 Si of the surface.", "bonds_to_the_surface": {"adsorbate Si (which had bonds to 2 F) to surface Co": {"ang": [2.16], "bond_index_ICOBI": [0.46]}, "adsorbate Si (which had bonds to 2 F) to surface Si": {"ang": [2.4], "bond_index_ICOBI": [0.66]}}, "height_of_its_lowest_Si_over_the_outermost_Si_ang": 1.63, "its_most_changed_bonds_free_and_adsorbed_ang": {"Si–F": [[1.599, 1.586], [1.599, 1.586]]}, "angles_free_and_adsorbed_deg": {"at its bonded Si": [[100.6], [101.9]]}, "largest_move_in_the_slab_but_for_H_ang": {"Co": 0.2}, "shortest_distance_to_its_periodic_images_ang": 8.8}, "parts_of_the_energy_eV": {"straining_the_slab": 0.16, "straining_the_adsorbate": 0.01, "joining_the_two_in_those_shapes": -2.93}, "rVV10's_term_within_the_whole_eV": -0.22, "bader_charges_e": {"net_on_the_adsorbate's_atoms": 0.16, "at_its_closest_bonds_before_and_after": {"surface Co": [-1.02, -1.08], "adsorbate Si (which had bonds to 2 F)": [1.75, 1.91], "surface Si": [0.41, 0.38]}}, "dipole_of_the_free_adsorbate_debye": 0.97, "work_function_clean_and_covered_eV": [5.33, 5.47], "d_band_centre_of_the_clean_site_from_the_fermi_level_eV": {"Co": -1.27}, "vibrations": {"about": "Harmonic and unscaled. The slab is fixed but for atoms bonded to the adsorbate (unless 6.5 or more times as heavy as their partner), so some modes are partly the slab's. The zero-point change is with all of it fixed. The adsorbed list has only modes with over 12% of their kinetic energy on the adsorbate. Modes against the surface are rough, and those under 100 cm⁻¹ aren't listed.", "free_per_cm": [864, 845, 340], "adsorbed_per_cm": [911, 880, 435, 360, 284, 245, 175, 135], "change_of_zero_point_energy_on_adsorption_eV": 0.06}, "structure": {"about": "In Å, from the slab's nearest atom, with z along the outward normal.", "cell_ang": [[11.259, 0.0, 0.0], [-5.629, 9.75, 0.0], [0.0, 0.0, 25.0]], "adsorbate": ["Si -0.01 0.54 2.09", "F 1.22 0.54 3.09", "F -1.24 0.54 3.09"], "nearest_atoms_of_the_slab": ["Co 0.00 0.00 0.00", "Si 0.00 2.33 0.49", "Si -1.93 -1.08 0.46", "Si 1.93 -1.08 0.46", "Si -1.84 1.12 -0.96", "Si 1.85 1.12 -0.96", "Si -3.77 2.22 0.44", "Si 3.77 2.22 0.43", "Co -1.88 3.30 -0.22", "Co 1.88 3.30 -0.22"]}}, "as_the_other_functionals_relaxed_it": {"rev-vdW-DF2": {"lattice_longer_by_percent": 0.8, "bond_from_its_Si_to_Co_ang": 2.17}, "vdW-DF2": {"lattice_longer_by_percent": 3.1, "bond_from_its_Si_to_Co_ang": 2.22}}, "orbital_levels_from_the_vacuum_eV": {"about": "An empty level within 1.2 eV of the vacuum is left out.", "r²SCAN+rVV10": {"free_adsorbate": {"highest_filled": -7.35, "lowest_empty": -2.88}}}, "runs_below": "They are those on the slab with its adsorbate, and any that ran out of memory. The references' had like inputs, and are left out with their warnings. The first steps were stopped after six on purpose, which the DFT code can call a failure.", "run_times": ["relaxations with a learned potential, and not DFT (84 atoms): 21 s on one shared H100.", "search for poses with the learned potential PET-MAD-S 1.6.0 and D3 (84 atoms): 1,176 s on 16 vCPUs (AMD EPYC).", "r²SCAN+rVV10 first steps from several poses in the DFT code, 2 runs (84 atoms): 1,171 to 2,007 s each on 8 vCPUs (Intel Xeon).", "r²SCAN+rVV10 relaxation, 3 runs (84 atoms): 176 to 727 s each on 8 vCPUs (AMD EPYC, Intel Xeon).", "r²SCAN+rVV10 forces at displaced structures, for vibrations, in the DFT code (84 atoms): 5,787 s on 8 vCPUs (Intel Xeon).", "r²SCAN+rVV10 single point (84 atoms): 2,166 s on 8 vCPUs (Intel Xeon).", "rev-vdW-DF2 relaxation (84 atoms): 738 s on 8 vCPUs (Intel Xeon).", "rev-vdW-DF2 single point (84 atoms): 195 s on 8 vCPUs (Intel Xeon).", "vdW-DF2 relaxation (84 atoms): 859 s on 8 vCPUs (Intel Xeon).", "vdW-DF2 single point (84 atoms): 101 s on 8 vCPUs (Intel Xeon)."]}